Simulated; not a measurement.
{"formula": "Sc3Au", "space_group": "Immm", "property": "plasma frequency and Fermi velocity", "method": {"name": "r²SCAN", "program": "The DFT code and BoltzTraP2 26.3.1", "known_error": "In our tests on 28 metals, its plasma frequencies missed the measured ones by 13% in the median and were mostly too high, most of all in the magnets Fe and FeSn, at 1.7 and 2.6 times the measured."}, "notes": ["BoltzTraP2 interpolated the bands from 408 irreducible k-points. The sums over the Fermi surface are at 300 K, without spin–orbit coupling. The plasma frequency is Drude's, unscreened. All electrons are taken to have one mean free path λ, which isn't calculated. Correlations that make electrons heavier are left out."], "values": {"plasma_frequency_eV": 3.49, "rms_fermi_velocity_1e5_m_per_s": 3.84, "resistivity_times_mean_free_path_1e-16_ohm_m2": 16.7, "lowest_plasma_frequency_eV": 2.46, "highest_plasma_frequency_eV": 4.32, "resistivity_times_mean_free_path_along_best_axis_1e-16_ohm_m2": 12.3, "resistivity_times_mean_free_path_along_worst_axis_1e-16_ohm_m2": 25.0}, "structure": {"cell": {"a": 3.516, "b": 4.823, "c": 10.243}, "sites": [["Sc", "2a", 0, 0, 0], ["Sc", "4j", 0.5, 0, 0.2836], ["Au", "2c", 0.5, 0.5, 0]], "relaxed_in": "r²SCAN", "starting_structure": "a calculated one from the Alexandria database"}, "ground_state": {"method": "r²SCAN", "program": "dft", "energy_above_hull_meV_per_atom": 91, "magnetic_order": "none"}, "notes_on_the_results": {"notes": ["The plasma frequency is 4.32 eV along a, 3.44 along c and 2.46 along b, with a root mean square of 3.49. On their own k-mesh, these sums have 0.69 states per eV and atom at the Fermi level.", "The resistivity times λ is 12.3 × 10⁻¹⁶ Ω m² along a, 17.1 along c and 25.0 along b, with a harmonic mean of 16.7.", "The remaining notes are on the crystal's structure and ground state.", "Another structure of this formula, one from Alexandria in space group Pnma, lies 61 meV per atom below the crystal."]}, "run_times": {"this_property": ["r²SCAN single point with band energies, 3 runs (4 atoms, 480 k-points): from 12 s (bands at 162 k-points) to 35 s (bands at 320 k-points) on 4 vCPUs (Intel Xeon), summing to 67 s.", "BoltzTraP2, band interpolation and Boltzmann transport, 2 runs (4 atoms): 3 s (4 bands, 162 irreducible k-points) and 4 s (5 bands, 408 irreducible k-points) on 4 vCPUs (AMD EPYC).", "Together these used 4.9 vCPU-minutes."]}}